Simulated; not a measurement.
{"formula": "Ba3ZnNb2O9", "space_group": "P-3m1", "property": "point defect", "of": {"defect": "Al on Zn's site"}, "method": {"name": "r²SCAN supercell at one k-point, searched from several starting structures in PBEsol, corrected for its size, and set against HSE06's band edges", "program": "VASP 6.6.1, with our DFT code for the band edges and the permittivity, and pydefect 0.10.1 for the correction"}, "notes": ["Charges from +1 to −1 were calculated, in a supercell of 90 atoms whose images lie 10.0 Å apart. There, at one mean-value k-point, away from Γ, VASP relaxed ten defect structures with PBEsol, and then, with r²SCAN, the best at each charge that the defect held. A relaxation stops, often at its first step in the second functional, once it is predicted to gain under 4 meV more in the first or 8 meV in the second, and that gain is counted. One that runs out of steps may have up to 50 meV left. The size correction (after Kumagai and Oba) uses a static permittivity of 36 to 60 by axis.", "Only the nearest neighbours are listed, so longer bonds may be left out. In such a compound of Nb, HSE06's gap may be too wide as well as too narrow, and the levels' depths err with it. The edges' error also passes into the formation energies of charged states, and of those with a shallow or localised carrier.", "The remaining notes are on the crystal's structure and ground state.", "In a wide-gap oxide of Ti, V, Nb, Ta, Mo or W, the gap in r²SCAN is typically 0 to 15% below the measured edge of absorption, by our tests."], "caution": "Some of these results are doubtful; see the notes after them.", "structure": {"cell": {"a": 5.789, "c": 7.11}, "sites": [["Ba", "1a", 0, 0, 0], ["Ba", "2d", "1/3", "2/3", 0.3352], ["Zn", "1b", 0, 0, 0.5], ["Nb", "2d", "1/3", "2/3", 0.8227], ["O", "3e", 0.5, 0, 0], ["O", "6i", 0.1722, 0.8278, 0.6757]], "relaxed_in": "r²SCAN", "starting_structure": "a calculated one from the Materials Project"}, "values": {"host_band_gap_eV": 4.35, "stable_charges": [1, 0], "further_charges_may_be_stable": true, "transition_levels": [{"charges": "+1/0", "above_valence_band_eV": null, "below_conduction_band_eV": null}], "formation_energy_with_fermi_level_at_valence_band_top_eV": {"+1": -3.45, "0": null}, "formation_energy_with_fermi_level_in_mid_gap_eV": -1.28, "growth_for_these_energies": {"favours_the_defect": "most", "chemical_potentials_from_elements_at_0_K_eV": {"Al": -3.16, "Zn": -0.07}, "in_equilibrium_with": ["solid Ba₈ZnNb₆O₂₄ (structure by analogy)", "solid BaZn₁₃ from the Materials Project", "solid BaAl₂O₄ from the Materials Project", "solid Ba₄AlNbO₈ (structure by analogy)"]}, "unpaired_electrons": {"+1": 0, "0": 1}}, "ground_state": {"method": "r²SCAN", "program": "our DFT code", "energy_above_hull_meV_per_atom": 0, "magnetic_order": "none"}, "notes_on_the_results": {"notes": ["Aligned by the mean electrostatic potential, HSE06's valence-band top lies 0.75 eV below r²SCAN's, and its conduction-band bottom 0.31 eV above r²SCAN's, whose gap is 3.29 eV with the supercell's settings. Unless it is said below, a deep level stays put while those edges move, so its depth changes by that edge's shift.", "It isn't known whether the defect can turn negative.", "At a charge of +1, it has 6 O at 1.98 to 2.00 Å, where Zn had 6 O at 2.13 Å. At a charge of 0 the defect has the localised electron. 46% of its orbital is on one Nb, with 26% in all on three more Nb, up to 5.7 Å away. The first Nb's 6 bonds to O, of 1.94 to 2.10 Å, lengthen by between 0.00 and 0.07 Å.", "The following capture's numbers are only for information, and aren't settled, since the energy of one of its two charges isn't. At a charge of 0 the defect can capture a hole from the valence-band top, which frees 4.08 eV. The atoms then move, by 1.1 amu^½ Å in mass-weighted distance, and give 0.49 eV to phonons, so the emission peaks at 3.59 eV. Of that relaxation, 0.22 eV is the correction for the cell's size, mostly for the ions' polarisation beyond it. The motion and its forces are only those within the cell. By the forces that set off that motion, the phonons' mean energy is 78 meV, and so the Huang–Rhys factor is 6.4. That makes the band 0.46 eV wide at half its height in the cold, and 0.48 eV at 300 K. The two states' parabolas cross 6.5 eV up, which is the classical barrier to capture without light. Any error in HSE06's gap passes into these energies.", "At a charge of −1 the extra electrons spread widely from each of the search's usual starting structures that settled in PBEsol, whose conduction band lies too low. So four distorted starting structures were relaxed again at a k-point where that band lies 0.12 eV higher. None gave a settled structure with those electrons localised in the gap. A DX centre isn't ruled out.", "At a charge of 0 the electron is loosely trapped. In our tests such ones came out up to 1.1 eV deeper than in HSE06, so that charge's energy and levels aren't settled.", "These numbers aren't settled, and are only for information. With the Fermi level at the valence-band top, the formation energy came out at 0.63 eV at a charge of 0. A localised carrier's energy is from an orbital of the distorted cell without it, and moves with its band edge from r²SCAN to HSE06. Counted from the valence-band top, the runs put the level (+1/0) at 4.08 eV.", "O₂ is taken as no richer than at 1000 K and 1 bar, and all else is at 0 K. With the Fermi level less than 3.45 eV above the valence-band top its energy is below zero, so it would form until it had pushed the Fermi level back."], "on_the_method": {"known_error": "Twenty donors' levels were 0.15 eV from measured ones on average, but the seven deeper than 0.1 eV were 0.4 off and the worst 1.4; formation energies were 0.5 eV off for Schottky and Frenkel pairs, nearly all in halides, and a like calculation of neutral oxygen vacancies was 0.8 eV off."}}, "run_times": {"this_property": ["Our DFT code, r²SCAN single point (15 atoms, 4×4×4 k-mesh): 7 s on 4 vCPUs (AMD EPYC).", "Our DFT code, HSE06 single point with band energies (15 atoms, 36 k-points, bands at 2 k-points): 39 s on 16 vCPUs (AMD EPYC).", "Our DFT code, r²SCAN single point with band energies (15 atoms, 100 k-points, bands at 4 k-points): 12 s on 4 vCPUs (AMD EPYC).", "Our DFT code, r²SCAN DFPT Γ-point phonons, permittivity and Born charges with their ground state (15 atoms, 4×4×4 k-mesh, further k-points of its own for the field's response): 24 s on 16 vCPUs (AMD EPYC).", "pydefect, finite-size charge corrections, 12 runs: 2 to 4 s each on 4 vCPUs, summing to 32 s.", "Its runs, timed or not, include those on the perfect crystal, and any on an element, but not those behind its hull of competing phases."]}}